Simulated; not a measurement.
{"formula": "Ba5As4", "space_group": "Cmce", "property": "band gap", "method": {"name": "HSE06, without phonons or spin–orbit coupling, but for the values that name the coupling", "program": "dft", "known_error": "In our tests on 150 semiconductors to which it gave 1 to 4 eV, HSE06 missed the measured gap by 0.3 eV on average, and was up to about 1 eV too narrow in ionic ones."}, "notes": ["HSE06's band edges were sought on its k-mesh, at points where the ground state's bands lie at or near their edges, and where its own levels pointed to a narrower gap. So a place that symmetry doesn't fix is usually taken from those bands, and is only rough.", "Coordinates of k are in the reciprocal axes of the conventional cell."], "structure": {"cell": {"a": 16.849, "b": 8.544, "c": 8.618}, "sites": [["Ba", "4a", 0, 0, 0], ["Ba", "16g", 0.1469, 0.1689, 0.3357], ["As", "8d", 0.198, 0, 0], ["As", "8f", 0, 0.1051, 0.6042]], "relaxed_in": "r²SCAN+rVV10", "starting_structure": "a calculated one from the Open Quantum Materials Database"}, "values": {"band_gap_eV": 1.15, "gap_type": "indirect", "valence_top_at": "Γ", "conduction_bottom_at": "near k = (0, 0.46, 0)", "least_direct_gap_eV": 1.5, "least_direct_gap_at": "near k = (0, 0.39, 0)", "band_gap_with_spin_orbit_eV": 1.14}, "ground_state": {"method": "r²SCAN+rVV10", "program": "dft", "energy_above_hull_meV_per_atom": 0, "band_gap_eV": 0.8, "magnetic_order": "none"}, "notes_on_the_results": {"notes": ["The gap with spin–orbit coupling is HSE06's, less the 0.01 eV that the coupling takes from the gap in r²SCAN on this structure."]}, "run_times": {"this_property": ["HSE06 single point with band energies (18 atoms, 36 k-points, bands at 8 k-points): 57 s on 32 vCPUs (AMD EPYC).", "r²SCAN single point, 2 runs (18 atoms): 14 s (3×3×3 k-mesh) and 38 s (72 k-points) on 4 vCPUs (AMD EPYC).", "r²SCAN single point with band energies, 3 runs (18 atoms, 36 k-points): from 13 s (bands at 15 k-points) to 21 s (bands at 63 k-points) on 16 vCPUs (AMD EPYC), summing to 52 s.", "r²SCAN+SOC single point with band energies (18 atoms, 36 k-points, with a search for the band edges over many further k-points): 37 s on 16 vCPUs (AMD EPYC).", "Together these used 58 vCPU-minutes.", "Of these, the runs added for a study of the band edges with spin–orbit coupling (methods run: r²SCAN, r²SCAN+SOC) used 27 vCPU-minutes.", "A calculation may also rest on runs that weren't added for it."]}}